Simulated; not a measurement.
{"formula": "K2SnF4", "space_group": "Fdd2", "property": "refractive index and optical absorption", "method": {"name": "r²SCAN by independent particles, moved to HSE06's gap, without excitons, local fields, phonons or spin–orbit coupling", "program": "dft", "known_error": "In our tests on 54 crystals with direct gaps over 1.2 eV, it missed the refractive index measured below the gap by 3% on average, while Abbe numbers were about a quarter too high, and absorption near the edge was often only half the measured."}, "notes": ["The onsets rest on HSE06's gap, which is too narrow in such halides, and leave out excitons, which lower a real edge and so take back part of that error. In our tests on five, that gap lay from 1.5 eV under the measured edge of absorption to 0.3 above it.", "Coordinates of k are in the reciprocal axes of the conventional cell.", "The remaining notes are on the crystal's structure and ground state.", "The gap of a halide in r²SCAN is typically 25 to 35% too narrow, by our tests."], "values": {"refractive_index_at_long_wavelengths": 1.56, "electronic_permittivity": 2.42, "refractive_index_at_589_nm": 1.59, "refractive_index_at_589_nm_by_polarisation": {"along a": 1.6, "along b": 1.6, "along c": 1.56}, "birefringence_at_long_wavelengths": 0.036, "birefringence_at_589_nm": 0.045, "abbe_number": 24, "onset_of_direct_absorption_at_1_per_μm_eV": 4.89, "onset_above_band_gap_eV": 0.48, "onset_of_direct_absorption_at_10_per_μm_eV": 5.02, "direct_absorption_at_589_nm_per_μm": 0, "efficiency_of_an_ideal_solar_cell_0.5_μm_thick_by_direct_absorption_percent": 0.0}, "structure": {"cell": {"a": 12.286, "b": 14.219, "c": 6.543}, "sites": [["K", "16b", 0.0581, 0.2186, 0], ["Sn", "8a", 0, 0, 0.3107], ["F", "16b", 0.0761, 0.3622, 0.7491], ["F", "16b", 0.1065, 0.0426, 0.0779]], "relaxed_in": "r²SCAN", "starting_structure": "a calculated one from the Alexandria database"}, "ground_state": {"method": "r²SCAN", "program": "dft", "energy_above_hull_meV_per_atom": 58, "magnetic_order": "none"}, "notes_on_the_results": {"notes": ["Every transition is moved up by 0.67 eV, which makes the least direct gap 4.89 eV, as in HSE06. The band gap in HSE06 is 4.41 eV, and without phonons nothing is absorbed between the two.", "The transition across r²SCAN's least direct gap, at a point near k = (0.28, 0.08, 0.43), is weak: its Kane energy 2|p|²/m is 0.26 eV, as a mean over polarisations (0.06 along a, 0.71 along b and 0.00 along c). The first transition at that point whose mean Kane energy is 1 eV or more lies 0.38 eV higher.", "Some polarisation reaches 1 per μm at 4.89 eV, and at 5.05 eV all of them do, a spread of 0.16 eV. By axis, it is first reached at 4.89 eV along a, 4.89 eV along b and 5.05 eV along c.", "Up to 12 eV, the mean ε₂, smoothed by 0.1 eV, has peaks of 3.6 at 5.6 eV, 1.5 at 9.0 eV and 1.4 at 9.9 eV."]}, "run_times": {"this_property": ["HSE06 single point with band energies (14 atoms, 3×3×3 k-mesh, bands at 7 k-points): 29 s on 16 vCPUs (Intel Xeon).", "r²SCAN single point with independent-particle optics (14 atoms, 60 k-points, 30-point k-mesh for the optics, 115 bands, k·p interpolation between the k-points): 76 s on 4 vCPUs (Intel Xeon).", "r²SCAN single point with independent-particle optics (14 atoms, 60 k-points, 1 k-point for the optics, 30 empty bands): 43 s on 4 vCPUs (Intel Xeon).", "Together these used 16 vCPU-minutes."]}}